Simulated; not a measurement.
{"formula": "VBO3", "space_group": "R-3c", "property": "relaxed structure and formation energy", "method": {"name": "r²SCAN+U (U = 1 eV on V)", "program": "dft", "known_error": "On oxides and halides with a U in our tests, it missed measured formation enthalpies by 0.03 eV per atom and volumes by 1% on average. Its competing phases and elements may have used any of our builds. Put on one zero, their energies agreed within 0.13 meV per atom in nine of ten, but about one magnetic run in fifty ended in another state."}, "notes": ["A learned potential took the relaxation's first steps, and DFT finished it. No distortion of lower symmetry was looked for, except any that an order of spins or orbitals brings, so the crystal may be unstable against one.", "The hull is built from a list of measured and predicted phases of these elements, in the same method. Most of those were relaxed by a learned potential and then loosely by DFT, which in a few left the potential's cell as it was.", "The energies of the metals with a U, and of O₂, F₂ and Cl₂, each have a shift that is fitted to measured formation enthalpies.", "The measured crystal that matches it was made under high pressure, and may be only metastable at normal pressure.", "The formation energy is relative to V's fitted energy, α-rhombohedral B and O₂'s fitted energy.", "Our list of phases has no other structure of this formula, so none was compared.", "In our tests on oxides, the gap in r²SCAN with a U missed measured ones by 0.5 eV on average, and was about as often too wide as too narrow.", "r²SCAN+U can choose the wrong magnetic order, or give one to a crystal that really has none."], "caution": "Some of these results are doubtful; see the notes after them.", "values": {"formation_energy_eV_per_atom": -2.639, "energy_above_hull_meV_per_atom": 0, "band_gap_eV": 1.13, "gap_is_direct": false, "least_direct_gap_eV": 1.21, "density_g_per_cm3": 4.05, "volume_Å3_per_atom": 9.0, "magnetic_order": "ferromagnetic", "kind_of_order_is_decided_in_this_method": true, "net_moment_μB_per_formula_unit": 2.0, "dimensions_of_bonding": 3, "is_polar": false, "nearest_neighbours_Å": {"B–O": 1.38, "V–O": 2.03}, "neighbours": {"V": "6 O at 2.03 Å [VO₆ octahedron]", "B": "3 O at 1.38 Å", "O": "1 B at 1.38 Å and 2 V at 2.03 Å"}, "shortest_distances_of_other_pairs_Å": {"V–V": 3.61}, "lowest_mixture_of_other_formulas": [{"formula": "V3BO6", "space_group": "P2_12_12_1", "share_of_atoms": 0.667, "formation_energy_eV_per_atom": -2.581, "structure_is_from": "the Materials Project"}, {"formula": "B2O3", "space_group": "P3_121", "share_of_atoms": 0.333, "formation_energy_eV_per_atom": -2.632, "structure_is_from": "the Materials Project"}], "energy_above_that_mixture_meV_per_atom": -41}, "measured": ["Measured at an unlisted temperature: a = 4.620 Å and c = 14.509 Å (Huppertz and Haberer, Zeitschrift für Naturforschung B 63, 713, 2008; COD 7209472). That crystal was made under high pressure. The relaxed volume is 0.6% larger. In the measured cell, the relaxed fractional coordinates put every atom within 0.02 Å of its measured place.", "The measured magnetic order is ferromagnetic, at 4.2 K, from magnetisation curves, on a single crystal (Balaev et al., 2003).", "The measured net moment is 1.81 μB per formula unit, from static magnetisation (quoted by Balaev et al., 2003).", "The measured Curie temperature is about 32 K (quoted by Balaev et al., 2003).", "The measured direction of the moments is in the basal plane, at 4.2 K, by magnetisation measurements, on a single crystal (Balaev et al., Acta Physica Polonica B, 2003).", "A real order can be non-collinear, or repeat over a longer distance than any of the few arrangements that are calculated.", "A measured moment includes the orbital part, which a calculation without spin–orbit coupling leaves out.", "Measured: net moment 0.362 μB/atom (from static magnetisation).", "Measured: saturation moment per atom 0.362 μB (single crystal, static magnetisation).", "Measured: volume 8.64 Å³/atom (diffraction)."], "structure": {"cell": {"a": 4.628, "c": 14.55}, "sites": [["V", "6b", 0, 0, 0], ["B", "6a", 0, 0, 0.25], ["O", "18e", 0.2976, 0, 0.25]], "relaxed_in": "r²SCAN+U (U = 1 eV on V)", "before_relaxation": {"source": "a measured one from the Crystallography Open Database", "space_group": "R-3c", "cell": {"a": 4.62, "c": 14.509}, "sites": [["V", "6b", 0, 0, 0], ["B", "6a", 0, 0, 0.25], ["O", "18e", 0.3003, 0, 0.25]]}}, "notes_on_the_results": {"notes": ["Through its 6 O, V shares corners with 6 V (V–O–V 125°) and 6 B. Through its 3 O, B shares corners with 6 V.", "The relaxed crystal is itself among the listed phases, one from the Materials Project, and the Materials Project or the COD lists a sample in its space group.", "Occupations of the d shells' natural orbitals, out of 1 for each spin, with U = 1 eV on V: V, majority 0.99 × 2, 0.24 × 2, 0.14 and minority 0.20 × 2, 0.09, 0.05 × 2.", "The electrons with a U may settle in several states, and this is the lowest that a search found in this cell.", "The band gap is indirect, from a point near k = (0, 0.28, 0.75) to Γ. Both edges of the gap belong to the majority spin. The least direct gap within one spin lies at Γ. Here k is in the reciprocal axes of the conventional cell."]}, "run_times": {"relaxation_and_ground_state": ["The learned potential PET-OMat, first guess at the structure, which DFT may not use (10 atoms): 8 s on 4 vCPUs (AMD EPYC).", "r²SCAN+U single point, 16 runs: from 4 s (10 atoms, 100 k-points, light settings) to 92 s (20 atoms, 256 k-points, spin-polarised) on 4 vCPUs, summing to 3.6 min.", "r²SCAN+U single point (40 atoms, 128 k-points, spin-polarised): 26 s on 16 vCPUs (AMD EPYC).", "r²SCAN+U search for the lowest filling of the orbitals, 2 runs (10 atoms, 25 k-points, spin-polarised, light settings): 2 to 5 s each on 4 vCPUs.", "r²SCAN+U relaxation (10 atoms, 100 k-points, spin-polarised, 6 steps): 32 s on 4 vCPUs (AMD EPYC 7R43).", "r²SCAN+U relaxation (20 atoms, 256 k-points, spin-polarised, 5 steps): 54 s on 16 vCPUs (AMD EPYC).", "r²SCAN+U single point with band energies, 3 runs (10 atoms, 8×8×8 k-mesh, spin-polarised): from 7 s (bands at 91 k-points) to 14 s (bands at 15 k-points) on 4 vCPUs, summing to 32 s.", "Together these used 41 vCPU-minutes."]}}